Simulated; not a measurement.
{"formula": "FePd3", "space_group": "Pm-3m", "property": "lattice thermal conductivity", "of": {"temperature_K": 300}, "method": {"name": "the phonons' Boltzmann equation with three-phonon, four-phonon and isotope scattering but none by electrons or spins, and wave-like tunnelling between branches, on forces from r²SCAN", "program": "The DFT code, phono3py 4.13 and FourPhonon 1.3, with our own scripts for the force constants", "known_error": "In our test on six metals, against the lattice's part in published calculations that have the electrons' scattering, three came within 15% and three were about 2 to 4 times too high, and four carbides and nitrides that we checked for their high values were 4 to 9 times too high."}, "notes": ["The conductivity is a mean over directions, for the perfect lattice as it is at 0 K, whether or not that survives to this temperature.", "The force constants were fitted to the forces in 72 randomly displaced supercells, without the long-range forces of Born charges, which need a gap.", "The forces are those of its ferromagnetic order at 0 K. Heat that the spins carry is left out, and so is their scattering of phonons.", "In r²SCAN the crystal has no gap, or one of under 0.1 eV. Heat that electrons carry, which is most of a good metal's, is left out, and so is their scattering of phonons. In our test, InAs, InSb and black phosphorus, whose calculated gaps are under 0.1 eV, came within 13% of their measured conductivities. Cu, TiC and θ-TaN came within 15% of the lattice's part in published calculations that have that scattering, but W was 4 times as high. Al was about 2 to 3.5 times as high as published even without it.", "The strongest bonds set the cubic forces' share, which says little of a loosely held atom.", "The carriers' medians are weighted by the heat that each mode carries, and that of the free path needn't be the product of the other two. These medians follow whichever modes still carry the heat, so more scattering can raise them.", "Branches are counted from the lowest at each wavevector.", "The phonons' mesh has 3,375 wavevectors, and a listed mode's share of the heat is that of all its equivalent wavevectors together. The modes nearest Γ also stand for the longer waves that the mesh misses, so their shares, and those of the lowest frequencies, depend on the mesh.", "Tunnelling between branches is in the conductivity, and is left out of the shares of the heat and of the medians. Tunnelling isn't calculated again for any figure in grains, with one isotope or without four-phonon scattering.", "The grains' walls are taken to scatter every phonon.", "The heat capacity and the diffusivity too are the vibrations' alone.", "The supercells' electrons are smeared by 0.2 eV, which weakens any anomaly that comes from the Fermi surface.", "Wavevectors q are in the reciprocal axes of the conventional cell.", "The remaining notes are on the crystal's structure and ground state.", "r²SCAN puts the magnetic metals Cr, Fe and Co too low in energy beside many of their compounds, so one that has been made can seem unstable, most of all where that element is among its competing phases.", "r²SCAN can give a metal moments that are too large, or that the real one lacks, and can choose the wrong order."], "values": {"conductivity_W_per_m_K": 4.8, "isotopically_pure_conductivity_W_per_m_K": 4.8, "conductivity_in_100_nm_grains_W_per_m_K": 3.9, "lattice_thermal_diffusivity_mm2_per_s": 1.7, "isochoric_heat_capacity_MJ_per_m3_K": 2.75, "heat_carriers": {"median_free_path_nm": 7.4, "median_speed_km_per_s": 2.4, "median_lifetime_ps": 2.9, "percent_of_heat_capacity_that_carries_half_the_heat": 3.7}, "frequency_below_which_heat_is_carried_cm-1": {"50%": 72, "90%": 157}, "percent_of_heat_by_frequency_cm-1": {"0 to 20": 5, "20 to 40": 16, "40 to 60": 17, "60 to 80": 19, "80 to 100": 13, "100 to 120": 10, "120 to 140": 5, "140 to 160": 7, "160 to 180": 5, "over 180": 4}, "percent_of_heat_by_branch": {"1": 23, "2": 22, "3": 33, "4": 4, "5": 1, "6": 5, "7 to 12": 12}, "modes_that_carry_the_most_heat": [{"branch": 3, "at": "q = (1/15, 0, 0)", "equivalent_wavevectors": 6, "frequency_cm-1": 27, "speed_km_per_s": 4.7, "lifetime_ps": 61, "percent_of_heat": 7.0}, {"branch": 3, "at": "q = (1/15, 1/15, 0)", "equivalent_wavevectors": 12, "frequency_cm-1": 42, "speed_km_per_s": 5.0, "lifetime_ps": 16, "percent_of_heat": 3.6}, {"branch": 3, "at": "q = (2/15, 1/15, 0)", "equivalent_wavevectors": 24, "frequency_cm-1": 64, "speed_km_per_s": 4.7, "lifetime_ps": 7.5, "percent_of_heat": 2.3}, {"branch": 3, "at": "q = (2/15, 1/15, 1/15)", "equivalent_wavevectors": 24, "frequency_cm-1": 72, "speed_km_per_s": 4.8, "lifetime_ps": 5.7, "percent_of_heat": 1.8}, {"branch": 1, "at": "q = (1/15, 1/15, 0)", "equivalent_wavevectors": 12, "frequency_cm-1": 16, "speed_km_per_s": 1.9, "lifetime_ps": 51, "percent_of_heat": 1.7}, {"branch": 1, "at": "q = (2/15, 1/15, 0)", "equivalent_wavevectors": 24, "frequency_cm-1": 30, "speed_km_per_s": 2.9, "lifetime_ps": 14, "percent_of_heat": 1.7}, {"branch": 2, "at": "q = (1/15, 1/15, 0)", "equivalent_wavevectors": 12, "frequency_cm-1": 24, "speed_km_per_s": 3.0, "lifetime_ps": 20, "percent_of_heat": 1.5}, {"branch": 1, "at": "q = (1/15, 0, 0)", "equivalent_wavevectors": 6, "frequency_cm-1": 17, "speed_km_per_s": 3.0, "lifetime_ps": 33, "percent_of_heat": 1.5}], "heat_capacity_weighted_anharmonic_linewidth_percent_of_frequency": 2.8, "cubic_forces_at_classical_thermal_displacements_percent_of_harmonic": 18, "four_phonon_percent_of_heat_carrying_phonons_scattering": 9, "tunnelling_percent_of_conductivity": 5}, "structure": {"cell": {"a": 3.861}, "sites": [["Fe", "1a", 0, 0, 0], ["Pd", "3c", 0, 0.5, 0.5]], "relaxed_in": "r²SCAN", "starting_structure": "a calculated one from the Materials Project"}, "ground_state": {"method": "r²SCAN", "program": "dft", "energy_above_hull_meV_per_atom": 2, "magnetic_order": "ferromagnetic"}, "notes_on_the_results": {"notes": ["The conductivity would be 10% higher without four-phonon scattering, and 1% lower in the relaxation-time approximation.", "Our own correction for the longest sound waves, which phono3py's mesh samples poorly, gives 7% of the conductivity.", "A separate calculation of its harmonic spectrum, by frozen waves, found no imaginary mode at its own wavevectors."]}, "run_times": {"this_property": ["Drawing of randomly displaced supercells: 1 s on 4 vCPUs (AMD EPYC).", "r²SCAN single point, 76 runs (spin-polarised): from 79 s (16 atoms, 75 k-points) to 10 min (32 atoms, 80 k-points) on 16 vCPUs, summing to 4.6 h.", "phono3py and FourPhonon, phonon Boltzmann transport with three-phonon scattering and randomly sampled four-phonon processes, after a fit of force constants to given forces (4 atoms, 3,375 three-phonon q-points): 1.8 min on 16 vCPUs (AMD EPYC).", "Together these used 74 vCPU-hours."]}}